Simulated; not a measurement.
{"series": "OH replaced by X (0.7 per nm², or 1/2 for each (1×1) cell of the unreconstructed face), on a rearranged form of hydroxylated β-Ga₂O₃(010), with terminal OH and bridging OH", "what_changes": "the halogen X", "about": "These values are gathered from the members' own records, and the series may have further members that aren't given here. A pair of members is compared in the methods that have both. The methods disagree on it if two put it in opposite orders, each by more than any stated margin, and it's otherwise too close to tell if one is within that margin. Signs are counted likewise. A percentage is null where the mean size is within the margin. Agreement between methods doesn't show that they're right.", "quantities": [{"quantity": "the mean energy of OH(surface) + HX(g) → X(surface) + H₂O(g), in eV", "methods_and_checks": ["r²SCAN+rVV10, on the lowest structures that a search on learned potentials and DFT's relaxations found. A mean or a change counts from the starting surface. RPBE, rev-vdW-DF2 and HSE06 are single points on the r²SCAN+rVV10 structures and lattice, and of those only rev-vdW-DF2 has dispersion. The cell keeps the untreated lattice, so a modified layer can be strained. Energies have no zero-point, thermal or spin–orbit terms, and none is a barrier. These values haven't been checked against measurements. The starting surface is a rearranged form, which a search with nothing added found below the surface as it was first made."], "members": [{"member": "F", "note": "The added atoms lie on the surface, and break none of its back bonds.", "r²SCAN+rVV10": -0.47, "RPBE": -0.6, "rev-vdW-DF2": -0.43, "HSE06": -0.54}, {"member": "Cl", "note": "The added atoms lie on the surface, and break none of its back bonds.", "r²SCAN+rVV10": -0.47, "RPBE": -0.42, "rev-vdW-DF2": -0.41, "HSE06": -0.47}, {"member": "Br", "note": "The added atoms lie on the surface, and break none of its back bonds. The starting surface had 1 H₂O more.", "r²SCAN+rVV10": -0.56, "RPBE": -0.61, "rev-vdW-DF2": -0.53, "HSE06": -0.61}], "agreement": {"margin": 0.03, "all methods": {"on_each_member's_sign": {"agree": 3, "disagree": 0}, "on_each_pair's_order": {"agree": 1, "disagree": 0, "too_close_to_tell": 2}}, "RPBE against r²SCAN+rVV10": {"on_each_member's_sign": {"agree": 3, "disagree": 0}, "on_each_pair's_order": {"agree": 1, "disagree": 0, "too_close_to_tell": 2}, "mean_difference": -0.0433, "mean_absolute_difference_as_percent_of_the_mean_size": 15.3, "mean_absolute_difference_in_changes_between_members_as_percent_of_their_mean_size": 200.0}, "rev-vdW-DF2 against r²SCAN+rVV10": {"on_each_member's_sign": {"agree": 3, "disagree": 0}, "on_each_pair's_order": {"agree": 2, "disagree": 0, "too_close_to_tell": 1}, "mean_difference": 0.0433, "mean_absolute_difference_as_percent_of_the_mean_size": 8.7, "mean_absolute_difference_in_changes_between_members_as_percent_of_their_mean_size": 33.3}, "HSE06 against r²SCAN+rVV10": {"on_each_member's_sign": {"agree": 3, "disagree": 0}, "on_each_pair's_order": {"agree": 2, "disagree": 0, "too_close_to_tell": 1}, "mean_difference": -0.04, "mean_absolute_difference_as_percent_of_the_mean_size": 8.0, "mean_absolute_difference_in_changes_between_members_as_percent_of_their_mean_size": 77.8}}}, {"quantity": "the rise of the vacuum level over the slab's inside, in eV", "methods_and_checks": ["r²SCAN+rVV10, on the lowest structures that a search on learned potentials and DFT's relaxations found. A mean or a change counts from the starting surface. RPBE, rev-vdW-DF2 and HSE06 are single points on the r²SCAN+rVV10 structures and lattice, and of those only rev-vdW-DF2 has dispersion. The cell keeps the untreated lattice, so a modified layer can be strained. Energies have no zero-point, thermal or spin–orbit terms, and none is a barrier. These values haven't been checked against measurements. The starting surface is a rearranged form, which a search with nothing added found below the surface as it was first made."], "members": [{"member": "F", "r²SCAN+rVV10": 0.0, "RPBE": 0.0, "rev-vdW-DF2": 0.0, "HSE06": 0.0}, {"member": "Cl", "r²SCAN+rVV10": 0.41, "RPBE": 0.4, "rev-vdW-DF2": 0.39, "HSE06": 0.41}, {"member": "Br", "r²SCAN+rVV10": 0.44, "RPBE": 0.44, "rev-vdW-DF2": 0.4, "HSE06": 0.46}], "agreement": {"margin": 0.03, "all methods": {"on_each_member's_sign": {"agree": 2, "disagree": 0, "too_close_to_tell": 1}, "on_each_pair's_order": {"agree": 2, "disagree": 0, "too_close_to_tell": 1}}, "RPBE against r²SCAN+rVV10": {"on_each_member's_sign": {"agree": 2, "disagree": 0, "too_close_to_tell": 1}, "on_each_pair's_order": {"agree": 2, "disagree": 0, "too_close_to_tell": 1}, "mean_difference": -0.00333, "mean_absolute_difference_as_percent_of_the_mean_size": 1.2, "mean_absolute_difference_in_changes_between_members_as_percent_of_their_mean_size": 2.3}, "rev-vdW-DF2 against r²SCAN+rVV10": {"on_each_member's_sign": {"agree": 2, "disagree": 0, "too_close_to_tell": 1}, "on_each_pair's_order": {"agree": 2, "disagree": 0, "too_close_to_tell": 1}, "mean_difference": -0.02, "mean_absolute_difference_as_percent_of_the_mean_size": 7.1, "mean_absolute_difference_in_changes_between_members_as_percent_of_their_mean_size": 9.1}, "HSE06 against r²SCAN+rVV10": {"on_each_member's_sign": {"agree": 2, "disagree": 0, "too_close_to_tell": 1}, "on_each_pair's_order": {"agree": 2, "disagree": 0, "too_close_to_tell": 1}, "mean_difference": 0.00667, "mean_absolute_difference_as_percent_of_the_mean_size": 2.4, "mean_absolute_difference_in_changes_between_members_as_percent_of_their_mean_size": 4.5}}}]}